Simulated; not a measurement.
{"material": "amorphous Hf₀.₇Ga₀.₃O₁.₅₉N₀.₁₈ on GaN", "family": "amorphous insulators on GaN and silicon carbide", "design": {"channel": "GaN", "host": "Hf", "guest": "Ga", "share": 0.3, "nitrogen": 0.1}, "what": "one periodic stack of amorphous Hf₀.₇Ga₀.₃O₁.₅₉N₀.₁₈ and GaN(0001), with two interfaces", "formula": "Ga132Hf28H18N128O71", "method": "Quenched from the melt with the learned potential PET-MAD, and partly relaxed in r²SCAN with the channel's inner planes held. The barriers use this stack's line-up, HSE06 edges for the channel, and dielectric-dependent PBE0 edges for the vibrating glass. The channel is two mirrored halves, whose backs are capped with hydrogen and face each other across a gap.", "check_against_measurements": {"summary": "Barriers for holes were compared with 18 photoemission values from three groups, mostly of simple oxides on GaN. A change of insulator within one group's values was 0.63 eV off, against 1.03 eV for predicting no change, but among the metal oxides alone it was hardly better than predicting no change. Barriers for electrons failed the same check (1.6 eV off, no better than no change), and oxynitrides, the interface's own dipole and the other properties are unchecked.", "properties": {"barrier for holes": {"bar": "missed, with an error in a change of 0.63 eV, where 0.5 was allowed and predicting no change gives 1.03", "least_change_taken_as_resolved": "0.65 eV"}}, "failed": {"barrier for electrons": "an error in a change of 1.63 eV, against a bar of 0.50 and 1.60 for predicting no change"}}, "known_limit": "Against 12 measured cases on GaN and SiC, ten of this method's conduction edges were within about 0.8 eV, as often high as low. MgO's was about 3 eV too low, and that of an oxide of Al and Ti 1.5 eV too high. So a change in the barrier for electrons between insulators was no better than predicting none.", "caveats": ["By our own rule, a cell is partly crystallised if its cations' strongest Bragg peak is over half a perfect crystal's. Glassy ones have 0.15 to 0.4 of it, and some lie between.", "The hybrid's gaps of these glasses can miss those of real films by about 2 eV either way. Silica's is 9.9 eV against a measured 8.9 (Afanas'ev and Stesmans, 2000), and MgO's barriers on GaN are 2.3 eV for holes and 0.1 for electrons, against a measured 1.2 and 2.8 (Supardan and colleagues, 2019)."], "against_photoemission": "This very pair wasn't compared. In the check's HfO₂ on GaN, the barrier for holes is 0.31 eV above the median of 2 series of measurements (whose values span 1.3 eV). Nitrogen moves the valence edge, and this design may miss by another amount.", "quench_ps": 13.8, "partly_crystallised": false, "strongest_bragg_peak_of_the_cations": 0.347, "barriers_ev": {"electrons": 1.907, "holes": 0.087}, "r2scan_gap_at_one_k_point_ev": 1.976, "largest_force_left_ev_angstrom": 0.222, "structure_from_learned_potential": {"lattice_angstrom": [[9.567, 5.524, 0.0], [-9.567, 5.524, 0.0], [0.0, 0.0, 44.121]], "sites_fractional": [["Ga", 0.9969, 0.4946, 0.6345], ["Ga", 0.1655, 0.8322, 0.6346], ["Ga", 0.9999, 0.0011, 0.6349], ["Ga", 0.1726, 0.3389, 0.6369], ["Ga", 0.3267, 0.6603, 0.6343], ["Ga", 0.3337, 0.1653, 0.6352], ["Ga", 0.498, 0.4955, 0.6335], ["Ga", 0.6655, 0.8288, 0.6356], ["Ga", 0.4995, 0.9948, 0.6367], ["Ga", 0.6624, 0.3214, 0.6378], ["Ga", 0.8339, 0.6624, 0.6366], ["Ga", 0.8339, 0.1639, 0.6354], ["N", 0.1607, 0.664, 0.6202], ["N", 0.3351, 0.9987, 0.6213], ["N", 0.1687, 0.1686, 0.6214], ["N", 0.3347, 0.5001, 0.6199], ["N", 0.4978, 0.8281, 0.622], ["N", 0.5017, 0.3291, 0.6214], ["N", 0.6686, 0.664, 0.6217], ["N", 0.8312, 0.9959, 0.6214], ["N", 0.6656, 0.1591, 0.6212], ["N", 0.8273, 0.4925, 0.6225], ["N", 0.997, 0.8312, 0.6218], ["N", 0.0015, 0.3305, 0.6211], ["Ga", 0.1657, 0.6664, 0.5764], ["Ga", 0.3341, 0.0001, 0.577], ["Ga", 0.1673, 0.1676, 0.5771], ["Ga", 0.333, 0.4997, 0.5763], ["Ga", 0.4999, 0.833, 0.5772], ["Ga", 0.5007, 0.3324, 0.577], ["Ga", 0.6675, 0.6667, 0.5771], ["Ga", 0.8331, 0.9997, 0.5769], ["Ga", 0.6665, 0.1657, 0.5772], ["Ga", 0.832, 0.4987, 0.5775], ["Ga", 0.9994, 0.8329, 0.5771], ["Ga", 0.0006, 0.3328, 0.577], ["N", 0.0, 0.5, 0.5625], ["N", 0.1667, 0.8333, 0.5625], ["N", 0.0, 0.0, 0.5625], ["N", 0.1667, 0.3333, 0.5625], ["N", 0.3333, 0.6667, 0.5625], ["N", 0.3333, 0.1667, 0.5625], ["N", 0.5, 0.5, 0.5625], ["N", 0.6667, 0.8333, 0.5625], ["N", 0.5, 0.0, 0.5625], ["N", 0.6667, 0.3333, 0.5625], ["N", 0.8333, 0.6667, 0.5625], ["N", 0.8333, 0.1667, 0.5625], ["Ga", 0.0, 0.5, 0.5182], ["Ga", 0.1667, 0.8333, 0.5182], ["Ga", 0.0, 0.0, 0.5182], ["Ga", 0.1667, 0.3333, 0.5182], ["Ga", 0.3333, 0.6667, 0.5182], ["Ga", 0.3333, 0.1667, 0.5182], ["Ga", 0.5, 0.5, 0.5182], ["Ga", 0.6667, 0.8333, 0.5182], ["Ga", 0.5, 0.0, 0.5182], ["Ga", 0.6667, 0.3333, 0.5182], ["Ga", 0.8333, 0.6667, 0.5182], ["Ga", 0.8333, 0.1667, 0.5182], ["N", 0.1667, 0.6667, 0.5037], ["N", 0.3333, 1.0, 0.5037], ["N", 0.1667, 0.1667, 0.5037], ["N", 0.3333, 0.5, 0.5037], ["N", 0.5, 0.8333, 0.5037], ["N", 0.5, 0.3333, 0.5037], ["N", 0.6667, 0.6667, 0.5037], ["N", 0.8333, 1.0, 0.5037], ["N", 0.6667, 0.1667, 0.5037], ["N", 0.8333, 0.5, 0.5037], ["N", 0.0, 0.8333, 0.5037], ["N", 1.0, 0.3333, 0.5037], ["Ga", 0.1667, 0.6667, 0.4593], ["Ga", 0.3333, 1.0, 0.4593], ["Ga", 0.1667, 0.1667, 0.4593], ["Ga", 0.3333, 0.5, 0.4593], ["Ga", 0.5, 0.8333, 0.4593], ["Ga", 0.5, 0.3333, 0.4593], ["Ga", 0.6667, 0.6667, 0.4593], ["Ga", 0.8333, 1.0, 0.4593], ["Ga", 0.6667, 0.1667, 0.4593], ["Ga", 0.8333, 0.5, 0.4593], ["Ga", 0.0, 0.8333, 0.4593], ["Ga", 1.0, 0.3333, 0.4593], ["N", 0.0, 0.5, 0.4448], ["N", 0.1667, 0.8333, 0.4448], ["N", 0.0, 0.0, 0.4448], ["N", 0.1667, 0.3333, 0.4448], ["N", 0.3333, 0.6667, 0.4448], ["N", 0.3333, 0.1667, 0.4448], ["N", 0.5, 0.5, 0.4448], ["N", 0.6667, 0.8333, 0.4448], ["N", 0.5, 0.0, 0.4448], ["N", 0.6667, 0.3333, 0.4448], ["N", 0.8333, 0.6667, 0.4448], ["N", 0.8333, 0.1667, 0.4448], ["Ga", 0.0, 0.5, 0.4005], ["Ga", 0.1667, 0.8333, 0.4005], ["Ga", 0.0, 0.0, 0.4005], ["Ga", 0.1667, 0.3333, 0.4005], ["Ga", 0.3333, 0.6667, 0.4005], ["Ga", 0.3333, 0.1667, 0.4005], ["Ga", 0.5, 0.5, 0.4005], ["Ga", 0.6667, 0.8333, 0.4005], ["Ga", 0.5, 0.0, 0.4005], ["Ga", 0.6667, 0.3333, 0.4005], ["Ga", 0.8333, 0.6667, 0.4005], ["Ga", 0.8333, 0.1667, 0.4005], ["N", 0.1667, 0.6667, 0.386], ["N", 0.3333, 1.0, 0.386], ["N", 0.1667, 0.1667, 0.386], ["N", 0.3333, 0.5, 0.386], ["N", 0.5, 0.8333, 0.386], ["N", 0.5, 0.3333, 0.386], ["N", 0.6667, 0.6667, 0.386], ["N", 0.8333, 1.0, 0.386], ["N", 0.6667, 0.1667, 0.386], ["N", 0.8333, 0.5, 0.386], ["N", 0.0, 0.8333, 0.386], ["N", 1.0, 0.3333, 0.386], ["H", 0.3333, 1.0, 0.3628], ["H", 0.1667, 0.1667, 0.3628], ["H", 0.3333, 0.5, 0.3628], ["H", 0.5, 0.8333, 0.3628], ["H", 0.6667, 0.6667, 0.3628], ["H", 0.6667, 0.1667, 0.3628], ["H", 0.8333, 0.5, 0.3628], ["H", 0.0, 0.8333, 0.3628], ["H", 1.0, 0.3333, 0.3628], ["Ga", 0.0097, 0.4984, 0.0038], ["Ga", 0.1692, 0.8295, 0.0023], ["Ga", 0.0012, 0.9978, 1.0], ["Ga", 0.1682, 0.3312, 0.9992], ["Ga", 0.3342, 0.6681, 0.0005], ["Ga", 0.3337, 0.164, 0.0012], ["Ga", 0.4993, 0.5, 0.9999], ["Ga", 0.6703, 0.8319, 0.0008], ["Ga", 0.5042, 0.9997, 0.0002], ["Ga", 0.6701, 0.3332, 0.0015], ["Ga", 0.8363, 0.6622, 0.0005], ["Ga", 0.8412, 0.1662, 0.9972], ["N", 0.1719, 0.6683, 0.0172], ["N", 0.3378, 0.9989, 0.0149], ["N", 0.1679, 0.164, 0.0145], ["N", 0.3332, 0.5001, 0.0141], ["N", 0.5049, 0.8343, 0.0145], ["N", 0.501, 0.3333, 0.0141], ["N", 0.6689, 0.6643, 0.0143], ["N", 0.8354, 0.9988, 0.0139], ["N", 0.6728, 0.1658, 0.0134], ["N", 0.8387, 0.4976, 0.0148], ["N", 0.0005, 0.8308, 0.0145], ["N", 0.0016, 0.3264, 0.0154], ["Ga", 0.1678, 0.6673, 0.0603], ["Ga", 0.3343, 0.9999, 0.0592], ["Ga", 0.1666, 0.1666, 0.0588], ["Ga", 0.3329, 0.4999, 0.0586], ["Ga", 0.5006, 0.8335, 0.0589], ["Ga", 0.4999, 0.3337, 0.0589], ["Ga", 0.6668, 0.6664, 0.0588], ["Ga", 0.8338, 0.0006, 0.0585], ["Ga", 0.6684, 0.1663, 0.0584], ["Ga", 0.8341, 0.5, 0.0593], ["Ga", 0.9998, 0.8332, 0.0589], ["Ga", 1.0, 0.3313, 0.0591], ["N", 0.0, 0.5, 0.0734], ["N", 0.1667, 0.8333, 0.0734], ["N", 0.0, 0.0, 0.0734], ["N", 0.1667, 0.3333, 0.0734], ["N", 0.3333, 0.6667, 0.0734], ["N", 0.3333, 0.1667, 0.0734], ["N", 0.5, 0.5, 0.0734], ["N", 0.6667, 0.8333, 0.0734], ["N", 0.5, 0.0, 0.0734], ["N", 0.6667, 0.3333, 0.0734], ["N", 0.8333, 0.6667, 0.0734], ["N", 0.8333, 0.1667, 0.0734], ["Ga", 0.0, 0.5, 0.1177], ["Ga", 0.1667, 0.8333, 0.1177], ["Ga", 0.0, 0.0, 0.1177], ["Ga", 0.1667, 0.3333, 0.1177], ["Ga", 0.3333, 0.6667, 0.1177], ["Ga", 0.3333, 0.1667, 0.1177], ["Ga", 0.5, 0.5, 0.1177], ["Ga", 0.6667, 0.8333, 0.1177], ["Ga", 0.5, 0.0, 0.1177], ["Ga", 0.6667, 0.3333, 0.1177], ["Ga", 0.8333, 0.6667, 0.1177], ["Ga", 0.8333, 0.1667, 0.1177], ["N", 0.1667, 0.6667, 0.1322], ["N", 0.3333, 1.0, 0.1322], ["N", 0.1667, 0.1667, 0.1322], ["N", 0.3333, 0.5, 0.1322], ["N", 0.5, 0.8333, 0.1322], ["N", 0.5, 0.3333, 0.1322], ["N", 0.6667, 0.6667, 0.1322], ["N", 0.8333, 1.0, 0.1322], ["N", 0.6667, 0.1667, 0.1322], ["N", 0.8333, 0.5, 0.1322], ["N", 0.0, 0.8333, 0.1322], ["N", 1.0, 0.3333, 0.1322], ["Ga", 0.1667, 0.6667, 0.1766], ["Ga", 0.3333, 1.0, 0.1766], ["Ga", 0.1667, 0.1667, 0.1766], ["Ga", 0.3333, 0.5, 0.1766], ["Ga", 0.5, 0.8333, 0.1766], ["Ga", 0.5, 0.3333, 0.1766], ["Ga", 0.6667, 0.6667, 0.1766], ["Ga", 0.8333, 1.0, 0.1766], ["Ga", 0.6667, 0.1667, 0.1766], ["Ga", 0.8333, 0.5, 0.1766], ["Ga", 0.0, 0.8333, 0.1766], ["Ga", 1.0, 0.3333, 0.1766], ["N", 0.0, 0.5, 0.1911], ["N", 0.1667, 0.8333, 0.1911], ["N", 0.0, 0.0, 0.1911], ["N", 0.1667, 0.3333, 0.1911], ["N", 0.3333, 0.6667, 0.1911], ["N", 0.3333, 0.1667, 0.1911], ["N", 0.5, 0.5, 0.1911], ["N", 0.6667, 0.8333, 0.1911], ["N", 0.5, 0.0, 0.1911], ["N", 0.6667, 0.3333, 0.1911], ["N", 0.8333, 0.6667, 0.1911], ["N", 0.8333, 0.1667, 0.1911], ["Ga", 0.0, 0.5, 0.2355], ["Ga", 0.1667, 0.8333, 0.2355], ["Ga", 0.0, 0.0, 0.2355], ["Ga", 0.1667, 0.3333, 0.2355], ["Ga", 0.3333, 0.6667, 0.2355], ["Ga", 0.3333, 0.1667, 0.2355], ["Ga", 0.5, 0.5, 0.2355], ["Ga", 0.6667, 0.8333, 0.2355], ["Ga", 0.5, 0.0, 0.2355], ["Ga", 0.6667, 0.3333, 0.2355], ["Ga", 0.8333, 0.6667, 0.2355], ["Ga", 0.8333, 0.1667, 0.2355], ["N", 0.1667, 0.6667, 0.25], ["N", 0.3333, 1.0, 0.25], ["N", 0.1667, 0.1667, 0.25], ["N", 0.3333, 0.5, 0.25], ["N", 0.5, 0.8333, 0.25], ["N", 0.5, 0.3333, 0.25], ["N", 0.6667, 0.6667, 0.25], ["N", 0.8333, 1.0, 0.25], ["N", 0.6667, 0.1667, 0.25], ["N", 0.8333, 0.5, 0.25], ["N", 0.0, 0.8333, 0.25], ["N", 1.0, 0.3333, 0.25], ["H", 0.3333, 1.0, 0.2731], ["H", 0.1667, 0.1667, 0.2731], ["H", 0.3333, 0.5, 0.2731], ["H", 0.5, 0.8333, 0.2731], ["H", 0.6667, 0.6667, 0.2731], ["H", 0.6667, 0.1667, 0.2731], ["H", 0.8333, 0.5, 0.2731], ["H", 0.0, 0.8333, 0.2731], ["H", 1.0, 0.3333, 0.2731], ["O", 0.8821, 0.1724, 0.9556], ["O", 0.7094, 0.5356, 0.905], ["O", 0.264, 0.8686, 0.7899], ["Hf", 0.1033, 0.7745, 0.7614], ["Ga", 0.7945, 0.2671, 0.7045], ["Hf", 0.8678, 0.4311, 0.8704], ["O", 0.478, 0.5023, 0.7917], ["O", 0.7138, 0.4407, 0.8436], ["Hf", 0.4938, 0.6588, 0.7625], ["O", 0.9739, 0.4741, 0.6769], ["O", 0.3962, 0.3531, 0.9067], ["O", 0.1431, 0.3343, 0.8084], ["Ga", 0.133, 0.4872, 0.6987], ["Ga", 0.4815, 0.1411, 0.7012], ["N", 0.0324, 0.6218, 0.799], ["O", 0.5549, 0.8156, 0.8446], ["O", 0.6459, 0.2626, 0.6785], ["Hf", 0.6259, 0.2381, 0.8167], ["O", 0.7695, 0.2573, 0.7824], ["N", 0.9426, 0.4642, 0.9158], ["O", 0.8142, 0.8224, 0.9062], ["O", 0.8469, 0.7453, 0.8368], ["O", 0.1702, 0.8526, 0.6762], ["N", 0.5772, 0.5632, 0.7314], ["Hf", 0.3663, 0.3726, 0.7105], ["O", 0.4665, 0.9939, 0.8529], ["O", 0.1739, 0.3204, 0.9575], ["Ga", 0.026, 0.3502, 0.9347], ["Ga", 0.6568, 0.6473, 0.6944], ["Ga", 0.9291, 0.5856, 0.704], ["O", 0.4992, 0.4958, 0.6751], ["O", 0.8452, 0.16, 0.6776], ["O", 0.0182, 0.0292, 0.6769], ["Hf", 0.502, 0.1668, 0.934], ["O", 0.3505, 0.7135, 0.9597], ["O", 0.673, 0.8318, 0.9575], ["Hf", 0.1649, 0.973, 0.9343], ["Hf", 0.1559, 0.5328, 0.8141], ["Ga", 0.6308, 0.9175, 0.708], ["N", 0.1148, 0.6498, 0.7248], ["O", 0.6618, 0.3299, 0.9593], ["O", 0.0043, 0.9891, 0.9578], ["Hf", 0.2854, 0.8792, 0.8725], ["Hf", 0.9633, 0.8148, 0.8774], ["Ga", 0.6388, 0.4361, 0.7432], ["O", 0.4507, 0.0902, 0.7988], ["O", 0.5167, 0.6778, 0.9091], ["O", 0.2631, 0.4669, 0.8507], ["O", 0.81, 0.629, 0.9588], ["O", 0.3306, 0.1392, 0.959], ["N", 0.1859, 0.3591, 0.6799], ["O", 0.1618, 0.8152, 0.9606], ["O", 0.3218, 0.9819, 0.7236], ["Hf", 0.253, 0.0549, 0.8102], ["Hf", 0.1648, 0.0092, 0.7025], ["O", 0.9714, 0.6367, 0.8637], ["O", 0.4855, 0.9727, 0.6796], ["Hf", 0.8954, 0.03, 0.923], ["O", 0.0044, 0.2217, 0.9022], ["O", 0.6522, 0.047, 0.8125], ["O", 0.1693, 0.1823, 0.725], ["O", 0.0303, 0.8817, 0.7323], ["Hf", 0.669, 0.5829, 0.8165], ["Hf", 0.5405, 0.3845, 0.8763], ["O", 0.0534, 0.9062, 0.7905], ["Hf", 0.8779, 0.862, 0.7632], ["Hf", 0.6848, 0.0226, 0.8583], ["Hf", 0.3403, 0.3645, 0.8224], ["Ga", 0.0242, 0.1919, 0.694], ["O", 0.2946, 0.4518, 0.7427], ["O", 0.4493, 0.2598, 0.8371], ["O", 0.7343, 0.2257, 0.8543], ["O", 0.3411, 0.169, 0.6781], ["O", 0.216, 0.5031, 0.9158], ["Hf", 0.4376, 0.8742, 0.8094], ["Hf", 0.7355, 0.0593, 0.7694], ["O", 0.2807, 0.7196, 0.8447], ["O", 0.3438, 0.6539, 0.7929], ["O", 0.4932, 0.5199, 0.9579], ["O", 0.2767, 0.648, 0.6746], ["Hf", 0.8874, 0.4603, 0.7705], ["O", 0.479, 0.2787, 0.7275], ["O", 0.5228, 0.0148, 0.9562], ["O", 0.679, 0.4268, 0.7867], ["O", 0.104, 0.7922, 0.9071], ["O", 0.9303, 0.0809, 0.7748], ["O", 0.0727, 0.506, 0.9653], ["O", 0.6638, 0.8111, 0.6782], ["O", 0.0512, 0.427, 0.7738], ["Hf", 0.6716, 0.6617, 0.9317], ["O", 0.6975, 0.7381, 0.7855], ["O", 0.4575, 0.7702, 0.7232], ["O", 0.8794, 0.0653, 0.852], ["O", 0.258, 0.2111, 0.7862], ["O", 0.9879, 0.2899, 0.725], ["Ga", 0.0153, 0.7464, 0.8238], ["O", 0.3411, 0.0318, 0.9074], ["Hf", 0.5177, 0.8467, 0.9324], ["Hf", 0.4215, 0.6451, 0.8672], ["Ga", 0.3269, 0.4323, 0.933], ["O", 0.5569, 0.8705, 0.7743], ["O", 0.7596, 0.9115, 0.7358], ["Hf", 0.1137, 0.2775, 0.7633], ["O", 0.8834, 0.6653, 0.7601], ["O", 0.6875, 0.9874, 0.9054], ["O", 0.0581, 0.0081, 0.9016], ["O", 0.6697, 0.0942, 0.7268], ["O", 0.0067, 0.4036, 0.8478], ["O", 0.1917, 0.1826, 0.8455], ["O", 0.6174, 0.2738, 0.8998], ["Ga", 0.7962, 0.4735, 0.9349], ["Hf", 0.3085, 0.8022, 0.7035], ["N", 0.1441, 0.9077, 0.8476], ["Hf", 0.1639, 0.6521, 0.9317], ["Hf", 0.0569, 0.2416, 0.8562], ["O", 0.825, 0.6512, 0.6804], ["N", 0.5263, 0.5385, 0.8513], ["O", 0.349, 0.7792, 0.9039], ["N", 0.8008, 0.4257, 0.7269]]}, "structure_after_r2scan": {"lattice_angstrom": [[9.567, 5.524, 0.0], [-9.567, 5.524, 0.0], [0.0, 0.0, 44.121]], "sites_fractional": [["Ga", 0.9962, 0.4948, 0.6362], ["Ga", 0.1646, 0.834, 0.6347], ["Ga", 0.9984, 0.0007, 0.6346], ["Ga", 0.1697, 0.3361, 0.6359], ["Ga", 0.3244, 0.6602, 0.6358], ["Ga", 0.3324, 0.1672, 0.6361], ["Ga", 0.4964, 0.4967, 0.6333], ["Ga", 0.6636, 0.8297, 0.6356], ["Ga", 0.4983, 0.995, 0.637], ["Ga", 0.6604, 0.3224, 0.6377], ["Ga", 0.8317, 0.6633, 0.6368], ["Ga", 0.8314, 0.1637, 0.6354], ["N", 0.1595, 0.6643, 0.6209], ["N", 0.3349, 0.0008, 0.6217], ["N", 0.1671, 0.167, 0.6207], ["N", 0.3328, 0.5014, 0.62], ["N", 0.4948, 0.8273, 0.6221], ["N", 0.5003, 0.3303, 0.6214], ["N", 0.6672, 0.6649, 0.6215], ["N", 0.8298, 0.9964, 0.6211], ["N", 0.6637, 0.1599, 0.6212], ["N", 0.8273, 0.4936, 0.6229], ["N", 0.9957, 0.8313, 0.6216], ["N", 0.9986, 0.3312, 0.6211], ["Ga", 0.1655, 0.6661, 0.577], ["Ga", 0.3343, 0.0007, 0.5774], ["Ga", 0.1674, 0.1673, 0.577], ["Ga", 0.3328, 0.5003, 0.5765], ["Ga", 0.4991, 0.8327, 0.5775], ["Ga", 0.5004, 0.3323, 0.5772], ["Ga", 0.6674, 0.667, 0.5771], ["Ga", 0.8329, 0.9998, 0.577], ["Ga", 0.6661, 0.1657, 0.5773], ["Ga", 0.8323, 0.4988, 0.5779], ["Ga", 0.9992, 0.8329, 0.5772], ["Ga", 0.0001, 0.3332, 0.5772], ["N", 0.0, 0.5, 0.5625], ["N", 0.1667, 0.8333, 0.5625], ["N", 0.0, 0.0, 0.5625], ["N", 0.1667, 0.3333, 0.5625], ["N", 0.3333, 0.6667, 0.5625], ["N", 0.3333, 0.1667, 0.5625], ["N", 0.5, 0.5, 0.5625], ["N", 0.6667, 0.8333, 0.5625], ["N", 0.5, 0.0, 0.5625], ["N", 0.6667, 0.3333, 0.5625], ["N", 0.8333, 0.6667, 0.5625], ["N", 0.8333, 0.1667, 0.5625], ["Ga", 0.0, 0.5, 0.5182], ["Ga", 0.1667, 0.8333, 0.5182], ["Ga", 0.0, 0.0, 0.5182], ["Ga", 0.1667, 0.3333, 0.5182], ["Ga", 0.3333, 0.6667, 0.5182], ["Ga", 0.3333, 0.1667, 0.5182], ["Ga", 0.5, 0.5, 0.5182], ["Ga", 0.6667, 0.8333, 0.5182], ["Ga", 0.5, 0.0, 0.5182], ["Ga", 0.6667, 0.3333, 0.5182], ["Ga", 0.8333, 0.6667, 0.5182], ["Ga", 0.8333, 0.1667, 0.5182], ["N", 0.1667, 0.6667, 0.5037], ["N", 0.3333, 1.0, 0.5037], ["N", 0.1667, 0.1667, 0.5037], ["N", 0.3333, 0.5, 0.5037], ["N", 0.5, 0.8333, 0.5037], ["N", 0.5, 0.3333, 0.5037], ["N", 0.6667, 0.6667, 0.5037], ["N", 0.8333, 1.0, 0.5037], ["N", 0.6667, 0.1667, 0.5037], ["N", 0.8333, 0.5, 0.5037], ["N", 0.0, 0.8333, 0.5037], ["N", 1.0, 0.3333, 0.5037], ["Ga", 0.1667, 0.6667, 0.4593], ["Ga", 0.3333, 1.0, 0.4593], ["Ga", 0.1667, 0.1667, 0.4593], ["Ga", 0.3333, 0.5, 0.4593], ["Ga", 0.5, 0.8333, 0.4593], ["Ga", 0.5, 0.3333, 0.4593], ["Ga", 0.6667, 0.6667, 0.4593], ["Ga", 0.8333, 1.0, 0.4593], ["Ga", 0.6667, 0.1667, 0.4593], ["Ga", 0.8333, 0.5, 0.4593], ["Ga", 0.0, 0.8333, 0.4593], ["Ga", 1.0, 0.3333, 0.4593], ["N", 0.0, 0.5, 0.4448], ["N", 0.1667, 0.8333, 0.4448], ["N", 0.0, 0.0, 0.4448], ["N", 0.1667, 0.3333, 0.4448], ["N", 0.3333, 0.6667, 0.4448], ["N", 0.3333, 0.1667, 0.4448], ["N", 0.5, 0.5, 0.4448], ["N", 0.6667, 0.8333, 0.4448], ["N", 0.5, 0.0, 0.4448], ["N", 0.6667, 0.3333, 0.4448], ["N", 0.8333, 0.6667, 0.4448], ["N", 0.8333, 0.1667, 0.4448], ["Ga", 0.0, 0.5, 0.4005], ["Ga", 0.1667, 0.8333, 0.4005], ["Ga", 0.0, 0.0, 0.4005], ["Ga", 0.1667, 0.3333, 0.4005], ["Ga", 0.3333, 0.6667, 0.4005], ["Ga", 0.3333, 0.1667, 0.4005], ["Ga", 0.5, 0.5, 0.4005], ["Ga", 0.6667, 0.8333, 0.4005], ["Ga", 0.5, 0.0, 0.4005], ["Ga", 0.6667, 0.3333, 0.4005], ["Ga", 0.8333, 0.6667, 0.4005], ["Ga", 0.8333, 0.1667, 0.4005], ["N", 0.1667, 0.6667, 0.386], ["N", 0.3333, 1.0, 0.386], ["N", 0.1667, 0.1667, 0.386], ["N", 0.3333, 0.5, 0.386], ["N", 0.5, 0.8333, 0.386], ["N", 0.5, 0.3333, 0.386], ["N", 0.6667, 0.6667, 0.386], ["N", 0.8333, 1.0, 0.386], ["N", 0.6667, 0.1667, 0.386], ["N", 0.8333, 0.5, 0.386], ["N", 0.0, 0.8333, 0.386], ["N", 1.0, 0.3333, 0.386], ["H", 0.3333, 1.0, 0.3628], ["H", 0.1667, 0.1667, 0.3628], ["H", 0.3333, 0.5, 0.3628], ["H", 0.5, 0.8333, 0.3628], ["H", 0.6667, 0.6667, 0.3628], ["H", 0.6667, 0.1667, 0.3628], ["H", 0.8333, 0.5, 0.3628], ["H", 0.0, 0.8333, 0.3628], ["H", 1.0, 0.3333, 0.3628], ["Ga", 0.0095, 0.503, 0.0035], ["Ga", 0.1691, 0.8339, 0.002], ["Ga", 0.0006, 0.002, 0.9999], ["Ga", 0.1675, 0.3353, 0.9989], ["Ga", 0.3337, 0.6725, 1.0], ["Ga", 0.3335, 0.1686, 0.0009], ["Ga", 0.4984, 0.5042, 0.9994], ["Ga", 0.6695, 0.8365, 0.0005], ["Ga", 0.5037, 0.0043, 0.9998], ["Ga", 0.6696, 0.3375, 0.0014], ["Ga", 0.8354, 0.6667, 0.0003], ["Ga", 0.8406, 0.1706, 0.9973], ["N", 0.172, 0.6727, 0.0171], ["N", 0.3377, 0.0033, 0.0148], ["N", 0.1676, 0.1684, 0.0144], ["N", 0.3327, 0.5041, 0.014], ["N", 0.5044, 0.8387, 0.0144], ["N", 0.5006, 0.3376, 0.0142], ["N", 0.6681, 0.6685, 0.0142], ["N", 0.835, 0.0029, 0.014], ["N", 0.6724, 0.17, 0.0134], ["N", 0.8384, 0.502, 0.0148], ["N", 0.0002, 0.8347, 0.0145], ["N", 0.0017, 0.3312, 0.0153], ["Ga", 0.168, 0.6678, 0.06], ["Ga", 0.3343, 0.0004, 0.0589], ["Ga", 0.1665, 0.1671, 0.0586], ["Ga", 0.3327, 0.5004, 0.0583], ["Ga", 0.5004, 0.8341, 0.0586], ["Ga", 0.4997, 0.3342, 0.0587], ["Ga", 0.6666, 0.6668, 0.0586], ["Ga", 0.8337, 0.0009, 0.0584], ["Ga", 0.6682, 0.1667, 0.0582], ["Ga", 0.8341, 0.5005, 0.0591], ["Ga", 0.9998, 0.8336, 0.0588], ["Ga", 0.0, 0.3318, 0.0589], ["N", 0.0, 0.5, 0.0734], ["N", 0.1667, 0.8333, 0.0734], ["N", 0.0, 0.0, 0.0734], ["N", 0.1667, 0.3333, 0.0734], ["N", 0.3333, 0.6667, 0.0734], ["N", 0.3333, 0.1667, 0.0734], ["N", 0.5, 0.5, 0.0734], ["N", 0.6667, 0.8333, 0.0734], ["N", 0.5, 0.0, 0.0734], ["N", 0.6667, 0.3333, 0.0734], ["N", 0.8333, 0.6667, 0.0734], ["N", 0.8333, 0.1667, 0.0734], ["Ga", 0.0, 0.5, 0.1177], ["Ga", 0.1667, 0.8333, 0.1177], ["Ga", 0.0, 0.0, 0.1177], ["Ga", 0.1667, 0.3333, 0.1177], ["Ga", 0.3333, 0.6667, 0.1177], ["Ga", 0.3333, 0.1667, 0.1177], ["Ga", 0.5, 0.5, 0.1177], ["Ga", 0.6667, 0.8333, 0.1177], ["Ga", 0.5, 0.0, 0.1177], ["Ga", 0.6667, 0.3333, 0.1177], ["Ga", 0.8333, 0.6667, 0.1177], ["Ga", 0.8333, 0.1667, 0.1177], ["N", 0.1667, 0.6667, 0.1322], ["N", 0.3333, 1.0, 0.1322], ["N", 0.1667, 0.1667, 0.1322], ["N", 0.3333, 0.5, 0.1322], ["N", 0.5, 0.8333, 0.1322], ["N", 0.5, 0.3333, 0.1322], ["N", 0.6667, 0.6667, 0.1322], ["N", 0.8333, 1.0, 0.1322], ["N", 0.6667, 0.1667, 0.1322], ["N", 0.8333, 0.5, 0.1322], ["N", 0.0, 0.8333, 0.1322], ["N", 1.0, 0.3333, 0.1322], ["Ga", 0.1667, 0.6667, 0.1766], ["Ga", 0.3333, 1.0, 0.1766], ["Ga", 0.1667, 0.1667, 0.1766], ["Ga", 0.3333, 0.5, 0.1766], ["Ga", 0.5, 0.8333, 0.1766], ["Ga", 0.5, 0.3333, 0.1766], ["Ga", 0.6667, 0.6667, 0.1766], ["Ga", 0.8333, 1.0, 0.1766], ["Ga", 0.6667, 0.1667, 0.1766], ["Ga", 0.8333, 0.5, 0.1766], ["Ga", 0.0, 0.8333, 0.1766], ["Ga", 1.0, 0.3333, 0.1766], ["N", 0.0, 0.5, 0.1911], ["N", 0.1667, 0.8333, 0.1911], ["N", 0.0, 0.0, 0.1911], ["N", 0.1667, 0.3333, 0.1911], ["N", 0.3333, 0.6667, 0.1911], ["N", 0.3333, 0.1667, 0.1911], ["N", 0.5, 0.5, 0.1911], ["N", 0.6667, 0.8333, 0.1911], ["N", 0.5, 0.0, 0.1911], ["N", 0.6667, 0.3333, 0.1911], ["N", 0.8333, 0.6667, 0.1911], ["N", 0.8333, 0.1667, 0.1911], ["Ga", 0.0, 0.5, 0.2355], ["Ga", 0.1667, 0.8333, 0.2355], ["Ga", 0.0, 0.0, 0.2355], ["Ga", 0.1667, 0.3333, 0.2355], ["Ga", 0.3333, 0.6667, 0.2355], ["Ga", 0.3333, 0.1667, 0.2355], ["Ga", 0.5, 0.5, 0.2355], ["Ga", 0.6667, 0.8333, 0.2355], ["Ga", 0.5, 0.0, 0.2355], ["Ga", 0.6667, 0.3333, 0.2355], ["Ga", 0.8333, 0.6667, 0.2355], ["Ga", 0.8333, 0.1667, 0.2355], ["N", 0.1667, 0.6667, 0.25], ["N", 0.3333, 1.0, 0.25], ["N", 0.1667, 0.1667, 0.25], ["N", 0.3333, 0.5, 0.25], ["N", 0.5, 0.8333, 0.25], ["N", 0.5, 0.3333, 0.25], ["N", 0.6667, 0.6667, 0.25], ["N", 0.8333, 1.0, 0.25], ["N", 0.6667, 0.1667, 0.25], ["N", 0.8333, 0.5, 0.25], ["N", 0.0, 0.8333, 0.25], ["N", 1.0, 0.3333, 0.25], ["H", 0.3333, 1.0, 0.2731], ["H", 0.1667, 0.1667, 0.2731], ["H", 0.3333, 0.5, 0.2731], ["H", 0.5, 0.8333, 0.2731], ["H", 0.6667, 0.6667, 0.2731], ["H", 0.6667, 0.1667, 0.2731], ["H", 0.8333, 0.5, 0.2731], ["H", 0.0, 0.8333, 0.2731], ["H", 1.0, 0.3333, 0.2731], ["O", 0.8789, 0.1795, 0.9557], ["O", 0.7091, 0.5486, 0.9045], ["O", 0.2535, 0.8799, 0.7909], ["Hf", 0.0911, 0.7886, 0.7633], ["Ga", 0.8021, 0.2842, 0.7038], ["Hf", 0.8585, 0.4369, 0.8706], ["O", 0.4719, 0.5169, 0.7905], ["O", 0.7081, 0.4521, 0.8431], ["Hf", 0.4951, 0.6816, 0.7625], ["O", 0.976, 0.475, 0.6789], ["O", 0.3916, 0.368, 0.9053], ["O", 0.1373, 0.3463, 0.8082], ["Ga", 0.1441, 0.4769, 0.701], ["Ga", 0.4954, 0.1473, 0.7051], ["N", 0.0258, 0.6296, 0.7995], ["O", 0.5468, 0.8284, 0.8446], ["O", 0.646, 0.2674, 0.6784], ["Hf", 0.6166, 0.2491, 0.8163], ["O", 0.7613, 0.269, 0.7819], ["N", 0.9371, 0.4708, 0.9158], ["O", 0.8089, 0.8338, 0.9064], ["O", 0.8437, 0.7557, 0.8366], ["O", 0.1702, 0.8578, 0.676], ["N", 0.569, 0.5725, 0.7314], ["Hf", 0.3612, 0.3724, 0.7087], ["O", 0.4589, 0.0073, 0.8522], ["O", 0.1705, 0.3297, 0.9572], ["Ga", 0.0211, 0.3598, 0.9344], ["Ga", 0.6524, 0.6529, 0.6946], ["Ga", 0.9323, 0.5952, 0.7039], ["O", 0.496, 0.4992, 0.6747], ["O", 0.8383, 0.1577, 0.6774], ["O", 0.0163, 0.0277, 0.6762], ["Hf", 0.5009, 0.1757, 0.9337], ["O", 0.3493, 0.7214, 0.9595], ["O", 0.6709, 0.8406, 0.9575], ["Hf", 0.1627, 0.9826, 0.934], ["Hf", 0.1517, 0.5435, 0.8139], ["Ga", 0.6202, 0.9267, 0.7058], ["N", 0.1067, 0.672, 0.727], ["O", 0.6581, 0.3382, 0.9594], ["O", 0.0023, 0.9964, 0.9579], ["Hf", 0.2808, 0.8901, 0.8725], ["Hf", 0.9563, 0.8237, 0.8779], ["Ga", 0.6345, 0.449, 0.7433], ["O", 0.4413, 0.1041, 0.7982], ["O", 0.514, 0.687, 0.9089], ["O", 0.2593, 0.4793, 0.8501], ["O", 0.8072, 0.638, 0.9588], ["O", 0.3302, 0.1489, 0.9588], ["N", 0.1808, 0.3488, 0.678], ["O", 0.1629, 0.8254, 0.9604], ["O", 0.3263, 0.9924, 0.7228], ["Hf", 0.2407, 0.0696, 0.8106], ["Hf", 0.165, 0.0155, 0.703], ["O", 0.9631, 0.643, 0.8646], ["O", 0.4892, 0.9691, 0.6796], ["Hf", 0.8928, 0.0403, 0.9233], ["O", 0.001, 0.2312, 0.902], ["O", 0.6438, 0.059, 0.812], ["O", 0.1622, 0.1842, 0.7249], ["O", 0.0193, 0.8886, 0.7314], ["Hf", 0.6677, 0.5989, 0.8152], ["Hf", 0.537, 0.3983, 0.8755], ["O", 0.0513, 0.9365, 0.789], ["Hf", 0.8729, 0.8785, 0.7632], ["Hf", 0.6793, 0.0344, 0.8577], ["Hf", 0.3387, 0.3812, 0.8215], ["Ga", 0.0174, 0.1876, 0.6935], ["O", 0.2682, 0.4603, 0.7353], ["O", 0.4421, 0.2744, 0.8369], ["O", 0.7264, 0.2354, 0.8539], ["O", 0.3377, 0.1784, 0.6786], ["O", 0.2138, 0.5143, 0.9155], ["Hf", 0.4279, 0.888, 0.8094], ["Hf", 0.7231, 0.0727, 0.7684], ["O", 0.2735, 0.7298, 0.8446], ["O", 0.3381, 0.6658, 0.7922], ["O", 0.4903, 0.5271, 0.9577], ["O", 0.2701, 0.6452, 0.6763], ["Hf", 0.8821, 0.4709, 0.7706], ["O", 0.4797, 0.2885, 0.7271], ["O", 0.521, 0.0233, 0.9562], ["O", 0.6697, 0.4368, 0.7863], ["O", 0.1, 0.8025, 0.907], ["O", 0.9207, 0.099, 0.7734], ["O", 0.0703, 0.5153, 0.9649], ["O", 0.6582, 0.8143, 0.6779], ["O", 0.0436, 0.4347, 0.7729], ["Hf", 0.6682, 0.6704, 0.9314], ["O", 0.6892, 0.76, 0.786], ["O", 0.4519, 0.776, 0.7231], ["O", 0.8742, 0.08, 0.851], ["O", 0.2541, 0.2301, 0.7847], ["O", 0.9822, 0.296, 0.723], ["Ga", 0.0103, 0.7448, 0.8266], ["O", 0.3387, 0.0432, 0.9072], ["Hf", 0.5163, 0.8562, 0.9319], ["Hf", 0.4179, 0.6565, 0.8671], ["Ga", 0.3233, 0.4431, 0.9327], ["O", 0.5432, 0.8882, 0.7732], ["O", 0.7473, 0.9261, 0.7354], ["Hf", 0.1055, 0.2845, 0.7635], ["O", 0.871, 0.6835, 0.7644], ["O", 0.6832, 0.9984, 0.905], ["O", 0.0545, 0.0181, 0.9016], ["O", 0.6555, 0.1122, 0.7258], ["O", 0.0007, 0.414, 0.848], ["O", 0.183, 0.1898, 0.8431], ["O", 0.615, 0.2878, 0.8997], ["Ga", 0.7924, 0.4825, 0.9349], ["Hf", 0.2964, 0.8015, 0.7049], ["N", 0.1358, 0.9147, 0.8476], ["Hf", 0.1618, 0.662, 0.9314], ["Hf", 0.0524, 0.2534, 0.8556], ["O", 0.8213, 0.6552, 0.68], ["N", 0.524, 0.5528, 0.8503], ["O", 0.3467, 0.7911, 0.9038], ["N", 0.7984, 0.4402, 0.7269]]}, "definitions": "The barrier for holes is the channel's valence edge less the insulator's, and that for electrons is the insulator's conduction edge less the channel's. By our own rule, the glass's valence edge passes over one filled level for every 20 anions, which in oxides usually puts it 0.2 to 0.7 eV under the highest, and with nitrogen can put it further. Its conduction edge passes over up to as many empty levels that are spread over fewer than ten atoms.", "run_times": ["r²SCAN and HSE06 on the channel's crystal (4 atoms): 11 s on 16 vCPUs (Intel Xeon).", "melt, quench and vibrations of the glass with PET-MAD, 6 runs (102 atoms): 1,981 to 2,552 s each on 4 vCPUs (AMD EPYC).", "r²SCAN relaxation of the glass in the DFT code, 6 runs (102 atoms): 230 to 634 s each on 16 vCPUs (AMD EPYC, Intel Xeon).", "levels of the glass in the DFT code, once with HSE06 and twice with dielectric-dependent PBE0, 6 runs (102 atoms): 392 to 996 s each on 16 vCPUs (AMD EPYC, Intel Xeon).", "melt and quench of the insulator on the channel with PET-MAD, 10 runs (287 atoms): 788 to 1,872 s each on 16 vCPUs (AMD EPYC, Intel Xeon).", "r²SCAN relaxation of the stack in the DFT code, 10 runs (377 atoms): 470 to 1,149 s each on 16 vCPUs (AMD EPYC, Intel Xeon)."]}